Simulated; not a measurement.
{"formula": "Pb6Sb2AsI3", "space_group": "C2/m", "property": "relaxed structure and formation energy", "method": {"name": "r²SCAN+rVV10", "program": "dft"}, "notes": ["A learned potential took the relaxation's first steps, and DFT finished it. No distortion of lower symmetry was looked for, except any that an order of spins or orbitals brings, so the crystal may be unstable against one.", "The values with spin–orbit coupling rest on a further run, with no atom moved. All the others leave it out. In our tests on four compounds of Pb, formation energies lay 0.12 eV per atom below measured enthalpies on average without the coupling, and 0.03 below with it.", "The hull is built from a list of measured and predicted phases of these elements, in the same method. Most of those were relaxed by a learned potential and then loosely by DFT, which in a few left the potential's cell as it was.", "Without spin–orbit coupling, which lowers free atoms of Tl, Pb, Bi and Po, the cohesive energy is too high.", "A label such as Pb1 counts that element's sites, in the structure's order.", "Our list of phases has no other structure of this formula, so none was compared."], "caution": "Some of these results are doubtful; see the notes after them.", "values": {"formation_energy_eV_per_atom": -0.342, "energy_above_hull_meV_per_atom": 3, "cohesive_energy_eV_per_atom": 2.98, "band_gap_eV": 0.0, "states_at_fermi_level_per_eV_per_atom": 0.007, "unenhanced_sommerfeld_coefficient_mJ_per_K2_per_mol_of_atoms": 0.016, "density_g_per_cm3": 7.77, "volume_Å3_per_atom": 34.59, "magnetic_order": "none", "formation_energy_with_spin_orbit_eV_per_atom": -0.276, "band_gap_with_spin_orbit_eV": 0.0, "states_at_fermi_level_with_spin_orbit_per_eV_per_atom": 0.04, "dimensions_of_bonding": 3, "is_polar": false, "nearest_neighbours_Å": {"Pb–As": 2.97, "Pb–Sb": 3.12, "Pb–I": 3.43}, "neighbours": {"Pb1": "1 As at 2.98 Å, 2 Sb at 3.12 Å and 3 I (2 at 3.48 and 1 at 3.55 Å) [PbAsI₃, all to one side, with angles of 81, 85, 94 and 173°]", "Pb2": "1 As at 2.97 Å, 2 Sb at 3.12 and 3.13 Å and 3 I (1 at 3.43, 1 at 3.44 and 1 at 3.50 Å) [PbAsI₃, all to one side, with angles of 80 to 172°]", "Sb": "6 Pb (4 at 3.12 and 2 at 3.13 Å) [octahedron, angles 81 to 96°]", "As": "6 Pb (4 at 2.97 and 2 at 2.98 Å) [AsPb₆ octahedron, angles 86 to 94°]", "I1": "6 Pb (4 at 3.43 and 2 at 3.55 Å) [IPb₆ octahedron, angles 78 to 102°]", "I2": "6 Pb (2 at 3.44, 2 at 3.48 and 2 at 3.50 Å) [IPb₆ octahedron, angles 78 to 100°]"}, "lowest_mixture_of_other_formulas": [{"formula": "Pb2SbI", "space_group": "R-3m", "share_of_atoms": 0.667, "formation_energy_eV_per_atom": -0.331, "structure_is_from": "Alexandria"}, {"formula": "Pb2AsI", "space_group": "R-3m", "share_of_atoms": 0.333, "formation_energy_eV_per_atom": -0.372, "structure_is_from": "Alexandria"}], "energy_above_that_mixture_meV_per_atom": 3}, "structure": {"cell": {"a": 7.849, "b": 13.603, "c": 8.205, "beta": 108.65}, "sites": [["Pb", "4i", 0.2488, 0, 0.7917], ["Pb", "8j", 0.2281, 0.1597, 0.2061], ["Sb", "4g", 0, 0.3344, 0], ["As", "2a", 0, 0, 0], ["I", "2d", 0, 0.5, 0.5], ["I", "4h", 0, 0.1732, 0.5]], "relaxed_in": "r²SCAN+rVV10", "before_relaxation": {"source": "a calculated one from the Alexandria database", "space_group": "C2/m", "cell": {"a": 7.963, "b": 13.781, "c": 8.278, "beta": 108.72}, "sites": [["Pb", "4i", 0.2494, 0, 0.7929], ["Pb", "8j", 0.2284, 0.1597, 0.2062], ["Sb", "4g", 0, 0.3341, 0], ["As", "2a", 0, 0, 0], ["I", "2d", 0, 0.5, 0.5], ["I", "4h", 0, 0.1725, 0.5]]}}, "notes_on_the_results": {"notes": ["The states at the Fermi level are averaged over about 0.1 eV. The mesh of k-points doesn't resolve so few, so they and the Sommerfeld coefficient are only rough.", "Through its 1 As and 3 I, each Pb shares edges with 5 Pb, and corners with 10 Pb (Pb–As/I–Pb 83 to 180°). That count leaves out Sb.", "The formation energy is relative to fcc Pb, rhombohedral Sb, grey As and solid I₂.", "No moments survive from a start with parallel spins.", "Any gap is under 0.05 eV, as the valence and conduction bands touch or nearly do.", "With spin–orbit coupling it has no gap, as the valence and conduction bands overlap by at least 0.43 eV. Without it there is none, as they overlap by at least 0.02 eV. The two overlaps come from different k-points, so a change in them needn't all be the coupling's.", "Its bands, in r²SCAN+rVV10, touch or overlap only slightly, and that functional can close a real gap."], "on_the_method": {"known_error": "On compounds with a large volume per atom in our tests, it missed measured formation enthalpies by 0.06 eV per atom and volumes by 1.7% on average. Its competing phases and elements may have used any of our builds. Put on one zero, their energies agreed within 0.13 meV per atom in nine of ten, but about one magnetic run in fifty ended in another state."}}, "run_times": {"relaxation_and_ground_state": ["The learned potential PET-MAD, first guess at the structure, which DFT may not use (12 atoms): 11 s on 4 vCPUs (Intel Xeon).", "r²SCAN+rVV10 single point (12 atoms, 3×3×3 k-mesh, spin-polarised): 22 s on 4 vCPUs (Intel Xeon).", "r²SCAN+rVV10 single point, 2 runs (12 atoms, 100 k-points, light settings): 5 s and 8 s (spin-polarised) on 16 vCPUs (AMD EPYC).", "r²SCAN+rVV10 relaxation, 3 runs (12 atoms): from 9 s (45 k-points, 6 steps) to 15 s (240 k-points, 2 steps) on 16 vCPUs (AMD EPYC), summing to 36 s.", "r²SCAN+rVV10 single point with band energies, 2 runs (12 atoms, 5×5×5 k-mesh): 12 s (bands at 45 k-points) and 20 s (bands at 196 k-points) on 16 vCPUs (AMD EPYC).", "r²SCAN+rVV10 single point with density of states (12 atoms, 45 k-points, 360-point k-mesh for the density of states): 20 s on 16 vCPUs (AMD EPYC).", "r²SCAN+rVV10+SOC single point with density of states (12 atoms, 45 k-points, 360-point k-mesh for the density of states): 2.7 min on 16 vCPUs (Intel Xeon).", "r²SCAN+rVV10+SOC single point with band energies (12 atoms, 45 k-points, bands at 10 k-points): 13 s on 16 vCPUs (AMD EPYC).", "Together these used 76 vCPU-minutes."]}}